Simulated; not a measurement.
{"series": "CHNH* → CH* + NH*, on the clean faces of conductors", "what_changes": "the face", "about": "These values are gathered from the members' own records, and the series may have further members that aren't given here. A pair of members is compared in the methods that have both. The methods disagree on it if two put it in opposite orders, each by more than any stated margin, and it's otherwise too close to tell if one is within that margin. Signs are counted likewise. A percentage is null where the mean size is within the margin. Agreement between methods doesn't show that they're right.", "quantities": [{"quantity": "the reaction's energy, in eV", "methods_and_checks": ["Plane-wave PAW DFT. rev-vdW-DF2 made the structures and vibrations, from starts that learned potentials proposed, and r²SCAN+rVV10, optB88-vdW and RPBE are single points on those structures. optB88-vdW is close kin to rev-vdW-DF2, so their agreement shows little, and RPBE has no dispersion, so it binds large fragments too weakly. A star marks what is adsorbed. Each fragment is alone in its cell on a clean face, where a film that grows is crowded and rough. Energies are electronic, with no zero-point energy unless they say so. Against 9 binding energies of H, O and small molecules on Ru, Rh and Ir, derived from measurements, the mean absolute error was 0.33 eV (29% of the mean size) in rev-vdW-DF2, 0.49 (43%) in r²SCAN+rVV10, 0.33 (29%) in optB88-vdW and 0.29 (25%) in RPBE. In rev-vdW-DF2, all of them were too strong. RPBE's error is mostly that of NH₃ and two alkanes, which it binds too weakly or not at all. In rev-vdW-DF2, 7 differences between them of over 0.2 eV (0.61 on average) were 25% off, and 100% had the right sign. So rev-vdW-DF2 missed our pass mark (0.2 eV and 25%, with differences under 50% off and 85% right in sign). Trends between faces are barely tested. No measured case had a halogen, a precursor or a large ligand, or was on Mo or a compound."], "members": [{"member": "Al₃Sc(111)", "rev-vdW-DF2": -0.76, "r²SCAN+rVV10": -0.95, "optB88-vdW": -0.89, "RPBE": -0.63}, {"member": "Al₃Ta(110)", "rev-vdW-DF2": -0.93, "r²SCAN+rVV10": -0.99, "optB88-vdW": -0.99, "RPBE": -0.56}, {"member": "Al₃Ti(110)", "rev-vdW-DF2": -1.11, "r²SCAN+rVV10": -1.26, "optB88-vdW": -1.18, "RPBE": -0.99}, {"member": "C49-TiSi₂(021)", "rev-vdW-DF2": -1.24, "r²SCAN+rVV10": -1.36, "optB88-vdW": -1.25, "RPBE": -1.04}, {"member": "C54-TiSi₂(111)", "rev-vdW-DF2": -0.4, "r²SCAN+rVV10": -0.41, "optB88-vdW": -0.39, "RPBE": -0.23}, {"member": "C54-TiSi₂(131)", "rev-vdW-DF2": -1.01, "r²SCAN+rVV10": -1.21, "optB88-vdW": -1.12, "RPBE": -0.93}, {"member": "Co(0001)", "rev-vdW-DF2": -0.45, "r²SCAN+rVV10": 0.02, "optB88-vdW": -0.49, "RPBE": -0.37}, {"member": "CoAl(110)", "rev-vdW-DF2": -0.26, "r²SCAN+rVV10": -0.29, "optB88-vdW": -0.27, "RPBE": -0.19}, {"member": "CoSi(100)", "rev-vdW-DF2": -0.03, "r²SCAN+rVV10": -0.16, "optB88-vdW": -0.06, "RPBE": 0.26}, {"member": "CoSi₂(110)", "rev-vdW-DF2": -0.55, "r²SCAN+rVV10": -0.83, "optB88-vdW": -0.49, "RPBE": -0.44}, {"member": "CoSi₂(111)", "rev-vdW-DF2": 0.95, "r²SCAN+rVV10": 1.09, "optB88-vdW": 0.91, "RPBE": 0.97}, {"member": "CsCl-type RuSi(110)", "rev-vdW-DF2": -0.11, "r²SCAN+rVV10": -0.26, "optB88-vdW": -0.11, "RPBE": 0.25}, {"member": "Cu(111)", "rev-vdW-DF2": 0.78, "r²SCAN+rVV10": 0.63, "optB88-vdW": 0.81, "RPBE": 0.89}, {"member": "D0₂₃-ZrAl₃(110)", "rev-vdW-DF2": -0.94, "r²SCAN+rVV10": -1.16, "optB88-vdW": -1.07, "RPBE": -0.87}, {"member": "HfN(100)", "rev-vdW-DF2": 1.04, "r²SCAN+rVV10": 0.79, "optB88-vdW": 1.0, "RPBE": 1.02}, {"member": "HfSi(210)", "rev-vdW-DF2": -1.01, "r²SCAN+rVV10": -1.15, "optB88-vdW": -1.05, "RPBE": -0.93}, {"member": "Ir(111)", "rev-vdW-DF2": -0.63, "r²SCAN+rVV10": -0.72, "optB88-vdW": -0.53, "RPBE": -0.49}, {"member": "IrAl(110)", "rev-vdW-DF2": 0.29, "r²SCAN+rVV10": 0.26, "optB88-vdW": 0.24, "RPBE": 0.31}, {"member": "IrSi(011)", "rev-vdW-DF2": 1.48, "r²SCAN+rVV10": 1.46, "optB88-vdW": 1.54, "RPBE": 1.61}, {"member": "MnP-type RhSi(011)", "rev-vdW-DF2": 1.34, "r²SCAN+rVV10": 1.32, "optB88-vdW": 1.36, "RPBE": 1.33}, {"member": "Mo(110)", "rev-vdW-DF2": -1.1, "r²SCAN+rVV10": -1.21, "optB88-vdW": -1.14, "RPBE": -1.11}, {"member": "Mo(111)", "rev-vdW-DF2": -0.89, "r²SCAN+rVV10": -0.9, "optB88-vdW": -0.88, "RPBE": -0.79}, {"member": "Mo(321)", "rev-vdW-DF2": -0.99, "r²SCAN+rVV10": -1.06, "optB88-vdW": -0.99, "RPBE": -0.91}, {"member": "Mo₃Si(110)", "rev-vdW-DF2": -0.34, "r²SCAN+rVV10": -0.3, "optB88-vdW": -0.36, "RPBE": -0.28}, {"member": "Mo₅Si₃(110)", "rev-vdW-DF2": -0.83, "r²SCAN+rVV10": -0.94, "optB88-vdW": -0.85, "RPBE": -0.79}, {"member": "NbSi₂(10-12)", "note": "NH* moves an atom of the slab by 0.77 Å, so it doesn't simply lie on the face as that was cut.", "rev-vdW-DF2": -1.17, "r²SCAN+rVV10": -1.31, "optB88-vdW": -1.27, "RPBE": -1.06}, {"member": "Ni(111)", "rev-vdW-DF2": -0.47, "r²SCAN+rVV10": -0.35, "optB88-vdW": -0.46, "RPBE": -0.42}, {"member": "NiAl(100)", "rev-vdW-DF2": -0.12, "r²SCAN+rVV10": -0.11, "optB88-vdW": -0.24, "RPBE": -0.19}, {"member": "NiAl(110)", "rev-vdW-DF2": -0.35, "r²SCAN+rVV10": -0.37, "optB88-vdW": -0.45, "RPBE": -0.32}, {"member": "NiSi(010)", "rev-vdW-DF2": -0.63, "r²SCAN+rVV10": -0.77, "optB88-vdW": -0.67, "RPBE": -0.59}, {"member": "NiSi(111)", "rev-vdW-DF2": -0.38, "r²SCAN+rVV10": -0.51, "optB88-vdW": -0.42, "RPBE": -0.44}, {"member": "NiSi₂(111)", "rev-vdW-DF2": 0.56, "r²SCAN+rVV10": 0.81, "optB88-vdW": 0.43, "RPBE": 0.56}, {"member": "Ni₂Al₃(10-11)", "rev-vdW-DF2": -1.3, "r²SCAN+rVV10": -1.51, "optB88-vdW": -1.33, "RPBE": -1.32}, {"member": "Pt(111)", "rev-vdW-DF2": -0.34, "r²SCAN+rVV10": -0.55, "optB88-vdW": -0.24, "RPBE": -0.16}, {"member": "PtSi(011)", "note": "CH* moves an atom of the slab by 0.8 Å, so it doesn't simply lie on the face as that was cut. NH* moves an atom of the slab by 1.4 Å, so it doesn't simply lie on the face as that was cut.", "rev-vdW-DF2": 0.85, "r²SCAN+rVV10": 0.77, "optB88-vdW": 0.7, "RPBE": 0.86}, {"member": "Rh(111)", "rev-vdW-DF2": -0.61, "r²SCAN+rVV10": -0.7, "optB88-vdW": -0.59, "RPBE": -0.57}, {"member": "RhAl(110)", "rev-vdW-DF2": 0.26, "r²SCAN+rVV10": 0.16, "optB88-vdW": 0.12, "RPBE": 0.38}, {"member": "Ru(0001)", "rev-vdW-DF2": -0.98, "r²SCAN+rVV10": -1.12, "optB88-vdW": -0.96, "RPBE": -0.88}, {"member": "Ru(10-11)", "rev-vdW-DF2": -1.14, "r²SCAN+rVV10": -1.3, "optB88-vdW": -1.05, "RPBE": -1.04}, {"member": "Ru(10-15)", "rev-vdW-DF2": -0.57, "r²SCAN+rVV10": -0.62, "optB88-vdW": -0.55, "RPBE": -0.61}, {"member": "RuAl(100)", "rev-vdW-DF2": 0.43, "r²SCAN+rVV10": 0.4, "optB88-vdW": 0.46, "RPBE": 0.65}, {"member": "RuAl(110)", "rev-vdW-DF2": -0.55, "r²SCAN+rVV10": -0.71, "optB88-vdW": -0.54, "RPBE": -0.45}, {"member": "ScSi(010)", "rev-vdW-DF2": -0.13, "r²SCAN+rVV10": -0.2, "optB88-vdW": -0.18, "RPBE": -0.16}, {"member": "TaSi₂(10-12)", "note": "NH* moves an atom of the slab by 0.77 Å, so it doesn't simply lie on the face as that was cut.", "rev-vdW-DF2": -1.24, "r²SCAN+rVV10": -1.35, "optB88-vdW": -1.36, "RPBE": -1.2}, {"member": "TiN(100)", "rev-vdW-DF2": 1.2, "r²SCAN+rVV10": 1.07, "optB88-vdW": 1.17, "RPBE": 1.18}, {"member": "TiSi(210)", "rev-vdW-DF2": -0.85, "r²SCAN+rVV10": -0.98, "optB88-vdW": -0.88, "RPBE": -0.75}, {"member": "Ti₅Si₃(0001)", "note": "CHNH* has no spin in r²SCAN+rVV10, which would make the slab a stronger magnet. Its energy includes rev-vdW-DF2's change with spin less the clean slab's, of -0.01 eV. CHNH* had the program's warning on its electronic state: unconfirmed state. CH* has no spin in r²SCAN+rVV10, which would make the slab a stronger magnet. Its energy includes rev-vdW-DF2's change with spin less the clean slab's, of -0.02 eV. CH* had the program's warning on its electronic state: unconfirmed state. NH* has no spin in r²SCAN+rVV10, which would make the slab a stronger magnet. Its energy includes rev-vdW-DF2's change with spin less the clean slab's, of -0.02 eV. NH* had the program's warning on its electronic state: unconfirmed state.", "rev-vdW-DF2": -1.12, "r²SCAN+rVV10": -1.29, "optB88-vdW": -1.17, "RPBE": -1.08}, {"member": "W(110)", "rev-vdW-DF2": -1.36, "r²SCAN+rVV10": -1.49, "optB88-vdW": -1.39, "RPBE": -1.37}, {"member": "ZrSi₂(021)", "rev-vdW-DF2": -1.28, "r²SCAN+rVV10": -1.39, "optB88-vdW": -1.28, "RPBE": -1.08}, {"member": "hexagonal MoSi₂(10-11)", "rev-vdW-DF2": -0.34, "r²SCAN+rVV10": -0.46, "optB88-vdW": -0.34, "RPBE": -0.37}, {"member": "tetragonal MoSi₂(110)", "rev-vdW-DF2": -1.01, "r²SCAN+rVV10": -1.25, "optB88-vdW": -1.05, "RPBE": -0.96}, {"member": "tetragonal MoSi₂(112)", "note": "CH* moves distant atoms of the slab by up to 0.46 Å, so its energy may include a change of the face itself.", "rev-vdW-DF2": -1.28, "r²SCAN+rVV10": -1.4, "optB88-vdW": -1.34, "RPBE": -1.15}, {"member": "tetragonal WSi₂(112)", "note": "CH* moves distant atoms of the slab by up to 0.43 Å, so its energy may include a change of the face itself.", "rev-vdW-DF2": -1.17, "r²SCAN+rVV10": -1.26, "optB88-vdW": -1.22, "RPBE": -0.98}, {"member": "β-Mo₂N(001)", "rev-vdW-DF2": -0.86, "r²SCAN+rVV10": -0.82, "optB88-vdW": -0.85, "RPBE": -0.82}, {"member": "γ-TiAl(110)", "rev-vdW-DF2": -1.31, "r²SCAN+rVV10": -1.47, "optB88-vdW": -1.37, "RPBE": -1.24}, {"member": "δ-Ni₂Si(100)", "rev-vdW-DF2": 0.44, "r²SCAN+rVV10": 0.35, "optB88-vdW": 0.42, "RPBE": 0.63}, {"member": "ε-TaN(10-11)", "rev-vdW-DF2": -0.8, "r²SCAN+rVV10": -0.86, "optB88-vdW": -0.9, "RPBE": -0.94}, {"member": "η₂-CuAl(001)", "rev-vdW-DF2": 0.12, "r²SCAN+rVV10": 0.13, "optB88-vdW": 0.04, "RPBE": 0.22}, {"member": "θ-CuAl₂(001)", "rev-vdW-DF2": -1.43, "r²SCAN+rVV10": -1.64, "optB88-vdW": -1.53, "RPBE": -1.42}, {"member": "θ-CuAl₂(101)", "rev-vdW-DF2": -0.44, "r²SCAN+rVV10": -0.4, "optB88-vdW": -0.53, "RPBE": -0.3}], "agreement": {"margin": 0.05, "all methods but RPBE": {"on_each_member's_sign": {"agree": 57, "disagree": 0, "too_close_to_tell": 3}, "on_each_pair's_order": {"agree": 1594, "disagree": 36, "too_close_to_tell": 140}}, "all methods": {"on_each_member's_sign": {"agree": 56, "disagree": 2, "too_close_to_tell": 2}, "on_each_pair's_order": {"agree": 1554, "disagree": 61, "too_close_to_tell": 155}}, "r²SCAN+rVV10 against rev-vdW-DF2": {"on_each_member's_sign": {"agree": 58, "disagree": 0, "too_close_to_tell": 2}, "on_each_pair's_order": {"agree": 1624, "disagree": 24, "too_close_to_tell": 122}, "mean_difference": -0.0837, "mean_absolute_difference_as_percent_of_the_mean_size": 15.6, "mean_absolute_difference_in_changes_between_members_as_percent_of_their_mean_size": 14.5}, "optB88-vdW against rev-vdW-DF2": {"on_each_member's_sign": {"agree": 58, "disagree": 0, "too_close_to_tell": 2}, "on_each_pair's_order": {"agree": 1644, "disagree": 2, "too_close_to_tell": 124}, "mean_difference": -0.0333, "mean_absolute_difference_as_percent_of_the_mean_size": 6.9, "mean_absolute_difference_in_changes_between_members_as_percent_of_their_mean_size": 8.0}, "RPBE against rev-vdW-DF2": {"on_each_member's_sign": {"agree": 58, "disagree": 1, "too_close_to_tell": 1}, "on_each_pair's_order": {"agree": 1617, "disagree": 18, "too_close_to_tell": 135}, "mean_difference": 0.0795, "mean_absolute_difference_as_percent_of_the_mean_size": 12.2, "mean_absolute_difference_in_changes_between_members_as_percent_of_their_mean_size": 12.6}}}, {"quantity": "the barrier, as the rise from the reactants to the highest of them, the top and the products, in eV", "methods_and_checks": ["Plane-wave PAW DFT. rev-vdW-DF2 made the structures and vibrations, from starts that learned potentials proposed, and r²SCAN+rVV10, optB88-vdW and RPBE are single points on those structures. optB88-vdW is close kin to rev-vdW-DF2, so their agreement shows little, and RPBE has no dispersion, so it binds large fragments too weakly. A star marks what is adsorbed. Each fragment is alone in its cell on a clean face, where a film that grows is crowded and rough. Energies are electronic, with no zero-point energy unless they say so. Against 15 barriers of small molecules on Ru, Rh, Ir and NiAl, derived from measurements (three are those of functionals that match molecular beams, one of them RPBE), the mean absolute error was 0.41 eV (46% of the mean size) in rev-vdW-DF2, 0.50 (55%) in r²SCAN+rVV10, 0.35 (39%) in optB88-vdW and 0.16 (18%) in RPBE. On average rev-vdW-DF2 put the 7 from the gas 0.56 eV (77%) too low, the 5 splittings on the surface 0.29 eV (31%) too low and the 3 recombinations 0.28 eV (22%) too high. In rev-vdW-DF2, 29 differences between them of over 0.2 eV (0.87 on average) were 58% off, and 86% had the right sign. So rev-vdW-DF2 missed our pass mark (0.2 eV and 25%, with differences under 50% off and 85% right in sign). RPBE met it. Trends between faces are barely tested. No measured case had a halogen, a precursor or a large ligand, or was on Mo or a silicide."], "members": [{"member": "Al₃Sc(111)", "rev-vdW-DF2": 0.75, "r²SCAN+rVV10": 0.73, "optB88-vdW": 0.68, "RPBE": 0.82}, {"member": "Al₃Ta(110)", "rev-vdW-DF2": 0.8, "r²SCAN+rVV10": 0.84, "optB88-vdW": 0.81, "RPBE": 1.09}, {"member": "Al₃Ti(110)", "rev-vdW-DF2": 0.53, "r²SCAN+rVV10": 0.48, "optB88-vdW": 0.52, "RPBE": 0.62}, {"member": "C49-TiSi₂(021)", "rev-vdW-DF2": 0.64, "r²SCAN+rVV10": 0.7, "optB88-vdW": 0.64, "RPBE": 0.82}, {"member": "C54-TiSi₂(111)", "note": "The top moves an atom of the slab by 0.82 Å, so it doesn't simply lie on the face as that was cut.", "rev-vdW-DF2": 1.02, "r²SCAN+rVV10": 1.05, "optB88-vdW": 1.04, "RPBE": 1.14}, {"member": "C54-TiSi₂(131)", "rev-vdW-DF2": 1.16, "r²SCAN+rVV10": 1.26, "optB88-vdW": 1.12, "RPBE": 1.28}, {"member": "Co(0001)", "note": "On a rigid slab the saddle has no imaginary mode, so its lowest one is left out of the rates.", "rev-vdW-DF2": 0.8, "r²SCAN+rVV10": 1.03, "optB88-vdW": 0.79, "RPBE": 0.85}, {"member": "CoAl(110)", "rev-vdW-DF2": 0.91, "r²SCAN+rVV10": 0.92, "optB88-vdW": 0.9, "RPBE": 0.97}, {"member": "CoSi(100)", "note": "The top has a moment, but r²SCAN+rVV10 would make the whole slab a magnet. So that method ran without spin, and its energy includes rev-vdW-DF2's change with spin, of -0.01 eV.", "rev-vdW-DF2": 1.29, "r²SCAN+rVV10": 1.27, "optB88-vdW": 1.35, "RPBE": 1.41}, {"member": "CoSi₂(110)", "rev-vdW-DF2": 0.96, "r²SCAN+rVV10": 0.93, "optB88-vdW": 1.03, "RPBE": 1.14}, {"member": "CoSi₂(111)", "rev-vdW-DF2": 1.43, "r²SCAN+rVV10": 1.57, "optB88-vdW": 1.38, "RPBE": 1.4}, {"member": "CsCl-type RuSi(110)", "rev-vdW-DF2": 1.21, "r²SCAN+rVV10": 1.13, "optB88-vdW": 1.21, "RPBE": 1.48}, {"member": "Cu(111)", "rev-vdW-DF2": 1.52, "r²SCAN+rVV10": 1.43, "optB88-vdW": 1.56, "RPBE": 1.69}, {"member": "D0₂₃-ZrAl₃(110)", "rev-vdW-DF2": 0.76, "r²SCAN+rVV10": 0.77, "optB88-vdW": 0.72, "RPBE": 0.82}, {"member": "HfN(100)", "rev-vdW-DF2": 2.06, "r²SCAN+rVV10": 2.06, "optB88-vdW": 2.11, "RPBE": 2.18}, {"member": "HfSi(210)", "rev-vdW-DF2": 1.01, "r²SCAN+rVV10": 1.05, "optB88-vdW": 1.01, "RPBE": 1.11}, {"member": "Ir(111)", "rev-vdW-DF2": 1.37, "r²SCAN+rVV10": 1.42, "optB88-vdW": 1.47, "RPBE": 1.49}, {"member": "IrAl(110)", "rev-vdW-DF2": 1.29, "r²SCAN+rVV10": 1.36, "optB88-vdW": 1.28, "RPBE": 1.34}, {"member": "IrSi(011)", "rev-vdW-DF2": 1.71, "r²SCAN+rVV10": 1.84, "optB88-vdW": 1.72, "RPBE": 1.8}, {"member": "MnP-type RhSi(011)", "rev-vdW-DF2": 1.82, "r²SCAN+rVV10": 1.88, "optB88-vdW": 1.78, "RPBE": 1.88}, {"member": "Mo(110)", "rev-vdW-DF2": 0.68, "r²SCAN+rVV10": 0.73, "optB88-vdW": 0.64, "RPBE": 0.69}, {"member": "Mo(111)", "rev-vdW-DF2": 0.39, "r²SCAN+rVV10": 0.45, "optB88-vdW": 0.39, "RPBE": 0.4}, {"member": "Mo(321)", "rev-vdW-DF2": 0.54, "r²SCAN+rVV10": 0.6, "optB88-vdW": 0.57, "RPBE": 0.7}, {"member": "Mo₃Si(110)", "rev-vdW-DF2": 0.95, "r²SCAN+rVV10": 0.97, "optB88-vdW": 0.94, "RPBE": 0.96}, {"member": "Mo₅Si₃(110)", "rev-vdW-DF2": 0.99, "r²SCAN+rVV10": 1.02, "optB88-vdW": 1.04, "RPBE": 1.07}, {"member": "NbSi₂(10-12)", "note": "NH* moves an atom of the slab by 0.77 Å, so it doesn't simply lie on the face as that was cut.", "rev-vdW-DF2": 0.64, "r²SCAN+rVV10": 0.65, "optB88-vdW": 0.6, "RPBE": 0.72}, {"member": "Ni(111)", "rev-vdW-DF2": 0.83, "r²SCAN+rVV10": 0.9, "optB88-vdW": 0.85, "RPBE": 0.93}, {"member": "NiAl(100)", "rev-vdW-DF2": 1.14, "r²SCAN+rVV10": 1.19, "optB88-vdW": 1.05, "RPBE": 1.12}, {"member": "NiAl(110)", "rev-vdW-DF2": 0.88, "r²SCAN+rVV10": 0.91, "optB88-vdW": 0.86, "RPBE": 0.93}, {"member": "NiSi(010)", "rev-vdW-DF2": 1.34, "r²SCAN+rVV10": 1.43, "optB88-vdW": 1.31, "RPBE": 1.36}, {"member": "NiSi(111)", "rev-vdW-DF2": 1.04, "r²SCAN+rVV10": 1.01, "optB88-vdW": 1.01, "RPBE": 1.06}, {"member": "NiSi₂(111)", "note": "The top moves an atom of the slab by 0.81 Å, so it doesn't simply lie on the face as that was cut.", "rev-vdW-DF2": 1.87, "r²SCAN+rVV10": 2.05, "optB88-vdW": 1.76, "RPBE": 1.91}, {"member": "Ni₂Al₃(10-11)", "rev-vdW-DF2": 1.41, "r²SCAN+rVV10": 1.46, "optB88-vdW": 1.33, "RPBE": 1.41}, {"member": "Pt(111)", "rev-vdW-DF2": 1.71, "r²SCAN+rVV10": 1.62, "optB88-vdW": 1.84, "RPBE": 1.93}, {"member": "PtSi(011)", "note": "CH* moves an atom of the slab by 0.8 Å, so it doesn't simply lie on the face as that was cut. NH* moves an atom of the slab by 1.4 Å, so it doesn't simply lie on the face as that was cut.", "rev-vdW-DF2": 2.06, "r²SCAN+rVV10": 2.26, "optB88-vdW": 1.99, "RPBE": 2.17}, {"member": "Rh(111)", "rev-vdW-DF2": 1.01, "r²SCAN+rVV10": 1.02, "optB88-vdW": 1.08, "RPBE": 1.09}, {"member": "RhAl(110)", "rev-vdW-DF2": 1.41, "r²SCAN+rVV10": 1.48, "optB88-vdW": 1.34, "RPBE": 1.51}, {"member": "Ru(0001)", "rev-vdW-DF2": 0.85, "r²SCAN+rVV10": 0.87, "optB88-vdW": 0.89, "RPBE": 0.91}, {"member": "Ru(10-11)", "rev-vdW-DF2": 1.01, "r²SCAN+rVV10": 0.98, "optB88-vdW": 1.1, "RPBE": 1.06}, {"member": "Ru(10-15)", "rev-vdW-DF2": 0.85, "r²SCAN+rVV10": 0.89, "optB88-vdW": 0.83, "RPBE": 0.83}, {"member": "RuAl(100)", "rev-vdW-DF2": 1.28, "r²SCAN+rVV10": 1.32, "optB88-vdW": 1.28, "RPBE": 1.54}, {"member": "RuAl(110)", "rev-vdW-DF2": 0.83, "r²SCAN+rVV10": 0.81, "optB88-vdW": 0.82, "RPBE": 0.88}, {"member": "ScSi(010)", "rev-vdW-DF2": 1.19, "r²SCAN+rVV10": 1.25, "optB88-vdW": 1.12, "RPBE": 1.18}, {"member": "TaSi₂(10-12)", "note": "NH* moves an atom of the slab by 0.77 Å, so it doesn't simply lie on the face as that was cut.", "rev-vdW-DF2": 0.56, "r²SCAN+rVV10": 0.59, "optB88-vdW": 0.51, "RPBE": 0.56}, {"member": "TiN(100)", "rev-vdW-DF2": 1.72, "r²SCAN+rVV10": 1.76, "optB88-vdW": 1.75, "RPBE": 1.81}, {"member": "TiSi(210)", "rev-vdW-DF2": 0.86, "r²SCAN+rVV10": 0.87, "optB88-vdW": 0.89, "RPBE": 0.98}, {"member": "Ti₅Si₃(0001)", "note": "CHNH* has no spin in r²SCAN+rVV10, which would make the slab a stronger magnet. Its energy includes rev-vdW-DF2's change with spin less the clean slab's, of -0.01 eV. CHNH* had the program's warning on its electronic state: unconfirmed state. CH* has no spin in r²SCAN+rVV10, which would make the slab a stronger magnet. Its energy includes rev-vdW-DF2's change with spin less the clean slab's, of -0.02 eV. CH* had the program's warning on its electronic state: unconfirmed state. NH* has no spin in r²SCAN+rVV10, which would make the slab a stronger magnet. Its energy includes rev-vdW-DF2's change with spin less the clean slab's, of -0.02 eV. NH* had the program's warning on its electronic state: unconfirmed state. The top has no spin in r²SCAN+rVV10, which would make the slab a stronger magnet. Its energy includes rev-vdW-DF2's change with spin less the clean slab's, of -0.02 eV. The top had the program's warning on its electronic state: unconfirmed state.", "rev-vdW-DF2": 1.02, "r²SCAN+rVV10": 1.04, "optB88-vdW": 0.97, "RPBE": 1.02}, {"member": "W(110)", "rev-vdW-DF2": 0.51, "r²SCAN+rVV10": 0.57, "optB88-vdW": 0.47, "RPBE": 0.53}, {"member": "ZrSi₂(021)", "rev-vdW-DF2": 0.77, "r²SCAN+rVV10": 0.86, "optB88-vdW": 0.79, "RPBE": 0.96}, {"member": "hexagonal MoSi₂(10-11)", "rev-vdW-DF2": 1.14, "r²SCAN+rVV10": 1.2, "optB88-vdW": 1.08, "RPBE": 1.16}, {"member": "tetragonal MoSi₂(110)", "rev-vdW-DF2": 1.18, "r²SCAN+rVV10": 1.22, "optB88-vdW": 1.15, "RPBE": 1.21}, {"member": "tetragonal MoSi₂(112)", "note": "CH* moves distant atoms of the slab by up to 0.46 Å, so its energy may include a change of the face itself.", "rev-vdW-DF2": 0.73, "r²SCAN+rVV10": 0.74, "optB88-vdW": 0.73, "RPBE": 0.8}, {"member": "tetragonal WSi₂(112)", "note": "CH* moves distant atoms of the slab by up to 0.43 Å, so its energy may include a change of the face itself. The top moves distant atoms of the slab by up to 0.5 Å, so its energy may include a change of the face itself.", "rev-vdW-DF2": 0.84, "r²SCAN+rVV10": 0.83, "optB88-vdW": 0.85, "RPBE": 0.98}, {"member": "β-Mo₂N(001)", "rev-vdW-DF2": 1.71, "r²SCAN+rVV10": 1.74, "optB88-vdW": 1.71, "RPBE": 1.54}, {"member": "γ-TiAl(110)", "rev-vdW-DF2": 0.38, "r²SCAN+rVV10": 0.35, "optB88-vdW": 0.34, "RPBE": 0.37}, {"member": "δ-Ni₂Si(100)", "rev-vdW-DF2": 1.45, "r²SCAN+rVV10": 1.39, "optB88-vdW": 1.49, "RPBE": 1.61}, {"member": "ε-TaN(10-11)", "rev-vdW-DF2": 1.69, "r²SCAN+rVV10": 1.78, "optB88-vdW": 1.65, "RPBE": 1.74}, {"member": "η₂-CuAl(001)", "rev-vdW-DF2": 1.59, "r²SCAN+rVV10": 1.72, "optB88-vdW": 1.51, "RPBE": 1.73}, {"member": "θ-CuAl₂(001)", "rev-vdW-DF2": 1.0, "r²SCAN+rVV10": 1.08, "optB88-vdW": 0.91, "RPBE": 1.03}, {"member": "θ-CuAl₂(101)", "rev-vdW-DF2": 1.31, "r²SCAN+rVV10": 1.32, "optB88-vdW": 1.25, "RPBE": 1.59}], "agreement": {"margin": 0.05, "all methods but RPBE": {"on_each_member's_sign": {"agree": 60, "disagree": 0}, "on_each_pair's_order": {"agree": 1526, "disagree": 37, "too_close_to_tell": 207}}, "all methods": {"on_each_member's_sign": {"agree": 60, "disagree": 0}, "on_each_pair's_order": {"agree": 1470, "disagree": 75, "too_close_to_tell": 225}}, "r²SCAN+rVV10 against rev-vdW-DF2": {"on_each_member's_sign": {"agree": 60, "disagree": 0}, "on_each_pair's_order": {"agree": 1572, "disagree": 9, "too_close_to_tell": 189}, "mean_difference": 0.0375, "mean_absolute_difference_as_percent_of_the_mean_size": 5.1, "mean_absolute_difference_in_changes_between_members_as_percent_of_their_mean_size": 14.5}, "optB88-vdW against rev-vdW-DF2": {"on_each_member's_sign": {"agree": 60, "disagree": 0}, "on_each_pair's_order": {"agree": 1576, "disagree": 4, "too_close_to_tell": 190}, "mean_difference": -0.00983, "mean_absolute_difference_as_percent_of_the_mean_size": 3.7, "mean_absolute_difference_in_changes_between_members_as_percent_of_their_mean_size": 12.1}, "RPBE against rev-vdW-DF2": {"on_each_member's_sign": {"agree": 60, "disagree": 0}, "on_each_pair's_order": {"agree": 1539, "disagree": 26, "too_close_to_tell": 205}, "mean_difference": 0.0818, "mean_absolute_difference_as_percent_of_the_mean_size": 8.2, "mean_absolute_difference_in_changes_between_members_as_percent_of_their_mean_size": 19.5}}}]}